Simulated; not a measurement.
{"material": "amorphous Sn₇₇Zn₂₃ oxide", "nominal_atomic_percent": {"O": 63.9, "Sn": 27.8, "Zn": 8.3}, "how_its_cells_were_made": "The learned potential PET-MAD-S 1.6 cooled 6 melts of about 101 atoms (starting temperature 3400 to 3600 K) at 74 to 220 K/ps, with its pressure corrected to DFT's, to 45% of their starting temperature, and then to 300 K in a few ps. VASP, in r²SCAN+rVV10 without spin, then relaxed each glass's atoms and volume at 0 K. Springs kept the hot anions from pairing. So fast a quench leaves more disorder than a real glass has, and the composition may really crystallise or unmix.", "cell": "Number 1 of 6. One cell's values scatter about the glass's.", "atoms_in_the_cell": {"O": 64, "Sn": 28, "Zn": 8}, "structure": {"method": "A learned potential's quench, last relaxed in r²SCAN+rVV10 by our DFT code.", "cubic_cell_side_angstrom": 10.735, "positions_angstrom": {"O": [[10.61, 0.31, 4.3], [6.16, 7.44, 1.44], [0.77, 9.71, 7.6], [7.53, 0.31, 4.28], [5.11, 6.81, 6.17], [3.1, 3.55, 2.56], [9.23, 0.46, 6.83], [5.61, 5.11, 2.48], [3.14, 8.75, 7.08], [5.37, 5.53, 10.33], [8.88, 5.03, 1.66], [8.63, 7.84, 1.02], [6.78, 5.21, 7.68], [7.42, 2.2, 6.27], [6.8, 7.85, 4.11], [2.52, 6.64, 8.62], [0.47, 7.41, 0.02], [5.22, 10.62, 9.76], [3.65, 9.1, 2.04], [2.44, 9.41, 10.17], [8.35, 9.75, 8.88], [7.75, 5.47, 4.51], [7.64, 4.37, 10.3], [5.42, 4.12, 4.92], [9.16, 8.51, 3.54], [5.13, 1.45, 3.85], [10.54, 2.79, 5.4], [10.24, 5.95, 4.6], [10.53, 8.3, 5.71], [1.0, 4.0, 0.31], [3.93, 2.76, 10.22], [5.34, 7.97, 8.84], [9.3, 2.43, 8.94], [4.31, 4.4, 7.68], [8.09, 7.58, 6.84], [2.72, 6.42, 0.72], [4.75, 9.82, 4.81], [0.99, 1.85, 2.3], [3.55, 1.0, 1.68], [0.53, 4.29, 3.07], [0.98, 1.54, 7.64], [10.28, 7.46, 8.27], [6.41, 2.36, 8.82], [6.48, 10.53, 7.25], [2.08, 6.66, 5.85], [0.89, 9.79, 2.03], [8.5, 2.64, 3.56], [7.93, 7.09, 9.49], [2.24, 9.41, 4.58], [4.78, 1.91, 6.73], [1.18, 7.45, 2.94], [9.35, 4.56, 6.87], [9.11, 2.02, 0.96], [10.01, 5.25, 9.6], [3.81, 6.72, 3.81], [1.31, 4.38, 8.18], [6.21, 2.6, 1.58], [1.16, 1.42, 10.6], [8.82, 10.51, 1.95], [3.08, 0.33, 8.14], [2.58, 1.26, 4.75], [10.44, 10.16, 10.28], [2.29, 4.23, 5.03], [6.27, 10.35, 1.93]], "Sn": [[9.1, 1.35, 5.06], [3.47, 10.69, 3.4], [2.43, 2.56, 0.91], [1.98, 8.29, 1.12], [10.62, 3.17, 7.52], [9.5, 3.73, 0.05], [1.4, 2.7, 4.06], [8.71, 7.25, 4.99], [9.28, 4.51, 3.54], [9.53, 8.38, 10.06], [1.35, 7.8, 7.34], [8.71, 5.93, 8.07], [5.01, 6.13, 8.37], [1.31, 0.11, 9.15], [3.73, 8.08, 5.33], [1.54, 5.85, 4.03], [10.54, 0.57, 1.25], [7.48, 1.24, 2.28], [0.33, 9.14, 3.89], [4.56, 1.46, 8.77], [5.75, 6.08, 4.3], [5.92, 0.61, 5.52], [7.91, 1.02, 8.22], [1.32, 5.67, 9.96], [5.0, 3.28, 3.08], [6.0, 3.57, 6.8], [7.37, 6.14, 0.51], [7.47, 8.81, 2.38]], "Zn": [[6.86, 8.75, 8.03], [4.64, 10.29, 0.78], [4.5, 6.35, 1.32], [5.85, 3.55, 10.52], [3.92, 9.24, 8.87], [2.61, 4.8, 6.84], [1.97, 0.33, 6.35], [9.57, 9.33, 7.14]]}}, "density": {"method": "The volume that VASP's r²SCAN+rVV10 gave after the learned potential's quench.", "known_error": "It was 4% from the measured density (root mean square) in 45 oxide glasses and dense films.", "g_per_cm3": 6.54}, "thermal_conductivity": {"method": "Calculated by the harmonic theory of Allen and Feldman, in r²SCAN+rVV10 without spin, by our plane-wave PAW DFT code. That relaxed the cell's atoms again at its volume, to 0.003 eV/Å, and found its force constants by perturbation theory, at 500 eV and Γ. They were interpolated to 4×4×4 wavevectors, with the long-ranged forces of the Born charges. A mode's diffusivity sums its couplings to the others by the heat flux, and we gave that sum's delta function a Gaussian's standard deviation of 1.1 meV, which is four spacings of the lower half of the modes. The modes have Bose–Einstein statistics, and the structure is frozen at every temperature. Anharmonicity, the long free paths of sound waves, any electrons' heat and a film's interfaces are left out.", "known_error": "It usually reads low, and it failed its check on films. For about 55 bulk oxide glasses at room temperature, it gave a median 0.8 of the measured value, and 0.65 to 1.1 for eight in ten. About a quarter of those were measured as diffusivities, which we multiplied by our own heat capacities. For 19 oxide and nitride films the median was 0.8 too, but that range was 0.5 to 1.6, and it predicted the changes between one laboratory's films no better than assuming none. In–Zn and In–Ga–Zn oxides read 0.45 to 0.75, and no oxide of Hf or Zr could be checked. Other temperatures are nearly unchecked, and the cold values can be much lower still, as Si₃N₄'s was at 100 K.", "at_300_k_w_per_m_k": 0.815, "along_x_y_and_z_at_300_k_w_per_m_k": [0.777, 0.88, 0.788], "by_temperature_w_per_m_k": {"100 K": 0.435, "150 K": 0.585, "200 K": 0.69, "250 K": 0.764, "300 K": 0.815, "400 K": 0.878, "500 K": 0.913, "600 K": 0.934}}, "dielectric_response": {"method": "Perturbation theory in r²SCAN+rVV10 by our DFT code, on a shifted 2×2×2 mesh, with the ions' part from the harmonic modes at Γ. One soft mode can dominate that part in a cell.", "known_error": "These weren't themselves checked against measurements. In 356 oxide cells both constants were a median 2% above those of a method in VASP, whose static constant erred by about 25% against measured oxides. That one was 1.6 to 1.8 times too high for five of nine films with much La or Zr, and only 0.4 to 0.6 of the four highest measured constants, those of Nb₂O₅, SrTa₂O₆, LaLuO₃ and a bismuth borate.", "electronic_dielectric_constant": 4.37, "static_dielectric_constant": 16.3, "mean_born_charges_e": {"O": -2.08, "Sn": 4.1, "Zn": 2.27}}, "notes_on_the_results": {"remarks": ["1 of the 6 melts showed Bragg peaks at first, and ended amorphous only when cooled again, faster."]}, "run_times": ["r²SCAN+rVV10 relaxation, perturbation theory with a field and Allen–Feldman sums in our DFT code (100 atoms): 621 s on 16 vCPUs (AMD EPYC)."]}